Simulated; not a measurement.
{"formula": "CuTa2Se5", "space_group": "Cmcm", "property": "relaxed structure and formation energy", "method": {"name": "r²SCAN+rVV10", "program": "dft", "known_error": "On layered crystals in our tests, it missed measured formation enthalpies by 0.08 eV per atom and volumes by 1.9% on average. Its competing phases and elements may have used any of our builds. Put on one zero, their energies agreed within 0.13 meV per atom in nine of ten, but about one magnetic run in fifty ended in another state."}, "notes": ["A learned potential took the relaxation's first steps, and DFT finished it. No distortion of lower symmetry was looked for, except any that an order of spins or orbitals brings, so the crystal may be unstable against one.", "The values with spin–orbit coupling rest on a further run, with no atom moved. All the others leave it out.", "The hull is built from a list of measured and predicted phases of these elements, in the same method. Most of those were relaxed by a learned potential and then loosely by DFT, which in a few left the potential's cell as it was.", "In our tests the cohesive energies of 22 transition metals missed by 0.4 eV per atom on average, and a compound carries its elements' errors in proportion.", "The states at the Fermi level are averaged over about 0.1 eV.", "A label such as Se1 counts that element's sites, in the structure's order.", "The formation energy is relative to fcc Cu, bcc Ta and trigonal Se.", "Our list of phases has no other structure of this formula, so none was compared."], "structure": {"cell": {"a": 3.523, "b": 13.111, "c": 15.628}, "sites": [["Cu", "4c", 0, 0.1909, 0.25], ["Ta", "8f", 0, 0.2829, 0.6028], ["Se", "4c", 0, 0.8166, 0.25], ["Se", "8f", 0, 0.0791, 0.1327], ["Se", "8f", 0, 0.3526, 0.0544]], "relaxed_in": "r²SCAN+rVV10", "before_relaxation": {"source": "a calculated one from the Open Quantum Materials Database", "space_group": "Cmcm", "cell": {"a": 3.54, "b": 13.66, "c": 15.74}, "sites": [["Cu", "4c", 0, 0.1963, 0.25], ["Ta", "8f", 0, 0.2797, 0.6028], ["Se", "4c", 0, 0.8184, 0.25], ["Se", "8f", 0, 0.0865, 0.1332], ["Se", "8f", 0, 0.3508, 0.0535]]}}, "values": {"formation_energy_eV_per_atom": -0.74, "energy_above_hull_meV_per_atom": 55, "cohesive_energy_eV_per_atom": 5.03, "band_gap_eV": 0.0, "states_at_fermi_level_per_eV_per_atom": 0.47, "unenhanced_sommerfeld_coefficient_mJ_per_K2_per_mol_of_atoms": 1.11, "density_g_per_cm3": 7.55, "volume_Å3_per_atom": 22.56, "magnetic_order": "none", "formation_energy_with_spin_orbit_eV_per_atom": -0.737, "band_gap_with_spin_orbit_eV": 0.0, "states_at_fermi_level_with_spin_orbit_per_eV_per_atom": 0.47, "dimensions_of_bonding": 2, "is_polar": false, "nearest_neighbours_Å": {"Cu–Se": 2.35, "Ta–Se": 2.57}, "neighbours": {"Cu": "4 Se (2 at 2.35 and 2 at 2.41 Å) and 4 Ta at 2.92 Å [CuSe₄ tetrahedron, angles 94 to 115°]", "Ta": "6 Se at 2.57 to 2.65 Å and 2 Cu at 2.92 Å [TaSe₆ octahedron, angles 85 to 101°]", "Se1": "2 Cu at 2.41 Å and 2 Ta at 2.65 Å", "Se2": "1 Cu at 2.35 Å and 2 Ta at 2.57 Å", "Se3": "3 Ta (2 at 2.61 and 1 at 2.62 Å)"}, "shortest_distances_of_other_pairs_Å": {"Cu–Cu": 3.52, "Ta–Ta": 3.52}, "lowest_mixture_of_other_formulas": [{"formula": "CuTaSe3", "space_group": "Pnma", "share_of_atoms": 0.625, "formation_energy_eV_per_atom": -0.708, "structure_is_by_analogy": true}, {"formula": "TaSe2", "space_group": "P6_3/mmc", "share_of_atoms": 0.375, "formation_energy_eV_per_atom": -0.938, "structure_is_from": "the Materials Project"}], "energy_above_that_mixture_meV_per_atom": 55}, "notes_on_the_results": {"notes": ["Through its 4 Se, Cu shares edges with 4 Ta, and corners with 2 Cu (Cu–Se–Cu 94°). Through its 6 Se, Ta shares edges with 2 Cu and 4 Ta, and a corner with 1 Ta (Ta–Se–Ta 121°).", "The strongest bonds, judged by their lengths, form layers, and the shortest contact between those is Se–Se at 3.66 Å.", "No lower state came from starting with parallel or opposed spins. The first, coarse run had moments, which died in the relaxation."]}, "run_times": {"relaxation_and_ground_state": ["The learned potential PET-MAD, first guess at the structure, which DFT may not use (16 atoms): 18 s on 4 vCPUs (Intel Xeon).", "r²SCAN+rVV10 single point (16 atoms, 40 k-points, spin-polarised): 30 s on 4 vCPUs (Intel Xeon).", "r²SCAN+rVV10 single point, 10 runs (light settings): from 11 s (16 atoms, 120 k-points, spin-polarised) to 2.0 min (32 atoms, 90 k-points, spin-polarised) on 16 vCPUs, summing to 6.1 min.", "r²SCAN+rVV10 relaxation, 3 runs (16 atoms): from 43 s (324 k-points, 4 steps) to 2.6 min (225 k-points, spin-polarised, 9 steps) on 16 vCPUs (Intel Xeon), summing to 5.4 min.", "r²SCAN+rVV10 single point with band energies (16 atoms, 160 k-points, bands at 152 k-points): 33 s on 16 vCPUs (Intel Xeon).", "r²SCAN+rVV10 single point with density of states (16 atoms, 54 k-points, 432-point k-mesh for the density of states): 23 s on 16 vCPUs (Intel Xeon).", "r²SCAN+rVV10+SOC single point with density of states (16 atoms, 54 k-points, 432-point k-mesh for the density of states): 2.5 min on 16 vCPUs (Intel Xeon).", "Together these used 4.0 vCPU-hours."]}}